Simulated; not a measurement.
{"formula": "FeGaAl", "space_group": "Pmmm", "property": "surface energy and work function", "of": {"face": "(0 1 0)", "terminations": ["FeAl, with Ga at 2.10 Å beneath it as cut", "Ga, with FeAl at 2.10 Å beneath it as cut"]}, "method": {"name": "r²SCAN on a slab", "program": "dft", "known_error": "In our r²SCAN tests on four faces of Fe and Ni, work functions were 0.25 to 1.0 eV too low, and Fe's mean surface energy matched measurement; other magnets' are untested."}, "notes": ["The slab was started in the crystal's magnetic order, and no other was tried at the face.", "The surface stress is rough: in our test on one face of a metal, it went from 0.8 to 1.9 N/m with the mesh and the thickness.", "The moments are sizes, for each element's outermost atoms, however deep those lie. Each is within a sphere whose radius is about 0.4 of its atom's shortest bond, so a change in that bond at the face changes the value by that alone.", "The cut breaks 18.1 Fe–Ga (2.47 Å) and 18.1 Ga–Al (2.99 Å) bonds per nm², for the two new faces together.", "The slab's two sides differ, so its energy and stress are their means, and any pair of numbers is in the order of the terminations.", "The slab is bare and stoichiometric. A learned potential (PET-OMat) chose its cut and starting positions, from which r²SCAN relaxed it, with its middle held. A reconstruction may have been missed, and no other thickness was tried.", "The remaining notes are on the crystal's structure and ground state.", "r²SCAN puts the magnetic metals Cr, Fe and Co too low in energy beside many of their compounds, so one that has been made can seem unstable, most of all where that element is among its competing phases.", "r²SCAN can give a metal moments that are too large, or that the real one lacks, and can choose the wrong order."], "structure": {"cell": {"a": 2.6, "b": 4.206, "c": 4.24}, "sites": [["Fe", "1a", 0, 0, 0], ["Ga", "1f", 0.5, 0.5, 0], ["Al", "1d", 0.5, 0, 0.5]], "relaxed_in": "r²SCAN", "starting_structure": "a calculated one from the Alexandria database", "slab": {"atoms": 24, "thickness_A": 16.8, "surface_cell": {"a": 2.6, "b": 8.48, "gamma": 90.0}}}, "values": {"mean_surface_energy_J_per_m2": 1.56, "work_function_eV": [4.84, 4.74], "mean_tensile_surface_stress_averaged_over_directions_N_per_m": 0.9, "outer_atoms_move_out_from_slab_middle_A": [{"Fe": -0.04, "Al": 0.25}, {"Ga": 0.05}], "moment_within_spheres_of_topmost_atoms_μB": [{"Fe": 2.37}, {"Fe": 1.9}], "their_moment_within_spheres_in_the_crystal_μB": [{"Fe": 1.92}, {"Fe": 1.92}]}, "ground_state": {"method": "r²SCAN", "program": "dft", "energy_above_hull_meV_per_atom": 12, "magnetic_order": "antiferromagnetic"}, "notes_on_the_results": {"notes": ["Another cut of this face gives 1.54 J/m²."]}, "run_times": {"this_property": ["The learned potential PET-OMat, first guess at the structure, which DFT may not use (6 atoms): 10 s on 4 vCPUs (Intel Xeon).", "The learned potential PET-OMat, screening and relaxations of candidate slabs, 3 runs (at most 96 atoms): from 44 s (1 face) to 3.3 min (13 faces) on 16 vCPUs, summing to 5.0 min.", "r²SCAN relaxation in a fixed cell, 6 runs (spin-polarised, cell with vacuum): from 34 s (24 atoms, 70 k-points, 4 steps) to 2.4 min (48 atoms, 42 k-points, 5 steps) on 16 vCPUs (AMD EPYC), summing to 7.8 min.", "r²SCAN single point, 8 runs (spin-polarised): from 18 s (6 atoms, 2,310 k-points) to 2.6 min (48 atoms, 84 k-points, cell with vacuum) on 16 vCPUs (AMD EPYC), summing to 8.8 min.", "r²SCAN single point, 3 runs (spin-polarised): from 29 s (6 atoms, 2,352 k-points) to 83 s (12 atoms, 1,344 k-points) on 4 vCPUs, summing to 2.6 min.", "Together these used 6.0 vCPU-hours.", "These runs were for 6 cuts of its faces together."]}}